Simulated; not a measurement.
{"formula": "La2Ir2AsPO2", "space_group": "P4mm", "property": "Bader charges", "method": {"name": "r²SCAN, with Bader's analysis of the density", "program": "our DFT code", "known_error": "In our tests on over 100 crystals, our DFT code's and VASP's mean charges of an element differed by 0.01 e in the median, and by about 0.3 e at most, in perchlorates, where our DFT code's match a calculation with all the electrons."}, "notes": ["A Bader charge is not an oxidation state: in a salt it's usually smaller, and in an alloy it also counts how the atoms share the space.", "Our own script averages the atoms' charges, and gives any maximum of the density on a bond between two like atoms of a non-metal or metalloid to those atoms.", "Electrons between the atoms, as in an electride, count as an atom's unless the density has a maximum there.", "The values leave out spin–orbit coupling."], "values": {"mean_charges_e": {"La": 1.99, "Ir": -0.44, "As": -0.2, "P": -0.23, "O": -1.34}, "mean_basin_volumes_Å3": {"La": 19.2, "Ir": 19.5, "As": 20.6, "P": 18.0, "O": 13.2}}, "structure": {"cell": {"a": 4.038, "c": 8.722}, "sites": [["La", "1a", 0, 0, 0], ["La", "1b", 0.5, 0.5, 0.2844], ["Ir", "2c", 0.5, 0, 0.6574], ["As", "1a", 0, 0, 0.491], ["P", "1b", 0.5, 0.5, 0.7956], ["O", "2c", 0.5, 0, 0.1449]], "relaxed_in": "r²SCAN", "starting_structure": "a calculated one from the Open Quantum Materials Database"}, "ground_state": {"method": "r²SCAN", "program": "our DFT code", "energy_above_hull_meV_per_atom": 0, "magnetic_order": "none"}, "run_times": {"this_property": ["Our DFT code, r²SCAN single point with Bader charges (8 atoms, 576 k-points): 47 s on 4 vCPUs (AMD EPYC)."]}}